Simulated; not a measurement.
{"formula": "Ca5Ir3O12", "space_group": "P-62m", "property": "surface energy and work function", "of": {"face": "(2 1 -3 0)", "terminations": ["O (out of CaO2), with O at 0.67 Å, Ir (out of CaIr) at 0.82 Å and Ca at 1.41 Å beneath it as cut", "CaO, with Ca (out of CaIr) at 0.17 Å, O at 0.80 Å, CaO (out of CaO2) at 0.93 Å and CaIr at 1.20 Å beneath it as cut"]}, "method": {"name": "r²SCAN on a slab", "program": "dft", "known_error": "In our r²SCAN tests on four faces of Fe and Ni, work functions were 0.25 to 1.0 eV too low, and Fe's mean surface energy matched measurement; other magnets' are untested."}, "notes": ["The slab was started in the crystal's magnetic order, and no other was tried at the face.", "The surface stress is rough: in our test on one face of a metal, it went from 0.8 to 1.9 N/m with the mesh and the thickness.", "The moments are sizes, for each element's outermost atoms, however deep those lie. Each is within a sphere whose radius is about 0.4 of its atom's shortest bond, so a change in that bond at the face changes the value by that alone.", "The cut isn't flat, but goes round some atoms.", "The cut breaks 20.1 Ca–O (2.38 to 2.73 Å) and 3.8 Ir–O (1.95 Å) bonds per nm², for the two new faces together.", "The slab's two sides differ, so its energy and stress are their means, and any pair of numbers is in the order of the terminations.", "The slab is bare and stoichiometric. A learned potential (PET-OMat) chose its cut and starting positions, from which r²SCAN relaxed it, with its middle held. A reconstruction may have been missed, and no other thickness was tried.", "The values leave out spin–orbit coupling.", "The remaining notes are on the crystal's structure and ground state.", "Without a U, r²SCAN can turn an insulating oxide or halide with moments into a metal.", "The magnetic orders were compared without spin–orbit coupling, which is strong on Ir, and can change which is lowest.", "r²SCAN can give a metal moments that are too large, or that the real one lacks, and can choose the wrong order."], "caution": "The crystal's structure or ground state is in some doubt; see the notes after the results.", "structure": {"cell": {"a": 9.393, "c": 3.205}, "sites": [["Ca", "2c", "1/3", "2/3", 0], ["Ca", "3f", 0.285, 0, 0], ["Ir", "3g", 0.6683, 0, 0.5], ["O", "3f", 0.538, 0, 0], ["O", "3f", 0.8017, 0, 0], ["O", "6k", 0.2058, 0.4452, 0.5]], "relaxed_in": "r²SCAN", "starting_structure": "a calculated one from the Open Quantum Materials Database", "slab": {"atoms": 80, "thickness_A": 12.3, "surface_cell": {"a": 3.2, "b": 24.85, "gamma": 90.0}}}, "values": {"mean_surface_energy_J_per_m2": 1.58, "work_function_eV": [6.03, 2.96], "mean_tensile_surface_stress_averaged_over_directions_N_per_m": 0.5, "outer_atoms_move_out_from_slab_middle_A": [{"O": -0.07}, {"Ca": -0.35, "O": -0.07}], "moment_within_spheres_of_topmost_atoms_μB": [{"Ir": 0.45}, {"Ir": 0.42}], "their_moment_within_spheres_in_the_crystal_μB": [{"Ir": 0.73}, {"Ir": 0.73}]}, "ground_state": {"method": "r²SCAN", "program": "dft", "energy_above_hull_meV_per_atom": 0, "magnetic_order": "ferrimagnetic", "kind_of_order_is_decided_in_this_method": false}, "notes_on_the_results": {"notes": ["The remaining notes are on the crystal's structure and ground state.", "The magnetic order is undecided, since the lowest states are too close to rank with confidence.", "Spin–orbit coupling takes the ground state's density of states at the Fermi level from 0.15 to 0.20 per eV per atom."]}, "run_times": {"this_property": ["The learned potential PET-OMat, first guess at the structure, which DFT may not use (20 atoms): 8 s on 4 vCPUs (AMD EPYC).", "The learned potential PET-OMat, screening and relaxations of candidate slabs, 4 runs: from 87 s (at most 96 atoms, 1 face) to 2.6 min (at most 161 atoms, 3 faces) on 16 vCPUs (AMD EPYC), summing to 8.6 min.", "r²SCAN relaxation in a fixed cell, 3 runs (spin-polarised, cell with vacuum, 5 steps): from 15 min (40 atoms, 48 k-points) to 82 min (80 atoms, 24 k-points) on 16 vCPUs (AMD EPYC), summing to 1.9 h.", "r²SCAN single point, 6 runs (spin-polarised): from 3.7 min (20 atoms, 816 k-points) to 49 min (80 atoms, 51 k-points, cell with vacuum) on 16 vCPUs (AMD EPYC), summing to 82 min.", "Together these used 55 vCPU-hours.", "These runs were for 3 cuts of its faces together."]}}